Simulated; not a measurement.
{"formula": "NaTlAl2Cl8", "space_group": "R-3", "property": "effective masses", "method": {"name": "r²SCAN+rVV10 without spin–orbit coupling or phonons, as the bare bands' conductivity masses, averaged over each edge's carriers at 300 K", "program": "The DFT code and BoltzTraP2 26.3.1"}, "notes": ["A carrier's mass is the harmonic mean over directions.", "The distance to the next band is the least at one k-point, among the states within 0.1 eV of the edge.", "Spin–orbit coupling on its heavy atoms can change the masses markedly.", "Coordinates of k are in the reciprocal axes of the conventional cell.", "The remaining notes are on the crystal's structure and ground state.", "Without spin–orbit coupling, the gap in r²SCAN+rVV10 of a halide of Tl or Pb is typically about 10% too narrow.", "With spin–orbit coupling a gap in r²SCAN+rVV10 is usually too narrow, so it needn't be nearer the real one than the gap without."], "caution": "Some of these results are doubtful; see the notes after them.", "values": {"electron_mass_mₑ": 2.1, "electron_masses_by_direction_mₑ": {"in the ab plane": 1.7, "along c": 4.3}, "electron_density_of_states_mass_mₑ": 7.8, "effective_density_of_conduction_states_at_300_K_per_cm3": 5.5e+20, "conduction_bottom_at": "near k = (0.06, 0.28, 0.28)", "distance_to_the_next_conduction_band_eV": 0.25, "hole_mass_mₑ": 10, "hole_masses_by_direction_mₑ": {"in the ab plane": 13, "along c": 6.8}, "hole_density_of_states_mass_mₑ": 18, "effective_density_of_valence_states_at_300_K_per_cm3": 1.9e+21, "valence_top_at": "zone-boundary point k = (0, 0.5, 1)", "distance_to_the_next_valence_band_eV": 0.0}, "structure": {"cell": {"a": 6.322, "c": 26.909}, "sites": [["Na", "3a", 0, 0, 0], ["Tl", "3b", 0, 0, 0.5], ["Al", "6c", 0, 0, 0.2474], ["Cl", "6c", 0, 0, 0.1679], ["Cl", "18f", -0.0004, 0.3571, 0.9391]], "relaxed_in": "r²SCAN+rVV10", "starting_structure": "a calculated one from the Alexandria database"}, "ground_state": {"method": "r²SCAN+rVV10", "program": "dft", "energy_above_hull_meV_per_atom": 0, "magnetic_order": "none"}, "notes_on_the_results": {"notes": ["HSE06 puts the conduction bottom near k = (0.32, −0.3, 0.01), so the electrons' masses may differ from these.", "HSE06 puts the valence top near k = (0.32, −0.3, 0.01), so the holes' masses may differ from these."], "on_the_method": {"known_error": "We have no test on bands as narrow as its holes', whose masses depend strongly on the functional, and whose real carriers often hop as small polarons."}}, "run_times": {"this_property": ["r²SCAN+rVV10 single point with band energies, 5 runs (12 atoms, 32 k-points): from 8 s (bands at 35 k-points) to 24 s (bands at 271 k-points) on 16 vCPUs (Intel Xeon), summing to 92 s.", "r²SCAN+rVV10 single point with band energies (12 atoms, 32 k-points, bands at 2 k-points): 8 s on 4 vCPUs (Intel Xeon).", "BoltzTraP2, band interpolation and Boltzmann transport (12 atoms, 10 bands, 532 irreducible k-points): 6 s on 4 vCPUs (AMD EPYC).", "Together these used 25 vCPU-minutes."]}}